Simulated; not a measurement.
{"formula": "Cd2GeO4", "space_group": "Pnma", "property": "formation and cohesive energy", "units": {"formation energy": "eV per atom", "cohesive energy": "eV per atom"}, "notes": ["The measured volume is a single paper's, mostly at room temperature, and other papers' can differ from it by 1 or 2%.", "These energies are for 0 K, without zero-point motion, and without spin–orbit coupling unless their method names it.", "The starting structure is a measured one from the Crystallography Open Database, with 28 atoms in the primitive cell.", "A method without structure_from relaxed the crystal itself. Its time sums all of its runs on this crystal, with any search of magnetic orders. A method with structure_from starts from that ground state, whose runs its time leaves out, and so does one with relaxed_again_from, which then relaxes the crystal by its own method. Runs on elements and free atoms, which many crystals share, are mostly left out too. Machines differ, so like runs' times can differ severalfold. K-points are counted before symmetry."], "calculated": {"the local density approximation": [{"method": "LDA", "program": "our DFT code", "notes": ["Its PAW files were made for PBE, and in tests two programs' LDA formation energies typically differed by 0.01 eV per atom, and by 0.02 in oxides."], "values": {"formation energy": -1.606}, "volume_above_measured_percent": -2.7, "vCPU_hours": 0.21, "longest_run": "Our DFT code, LDA single point (28 atoms, 36 k-points, spin-polarised): 36 s on 4 vCPUs (Intel Xeon)"}], "GGAs": [{"method": "BLYP", "program": "our DFT code", "values": {"formation energy": -1.386}, "volume_above_measured_percent": 9.6, "vCPU_hours": 0.16, "longest_run": "Our DFT code, BLYP single point (28 atoms, 24 k-points, spin-polarised): 38 s on 4 vCPUs (Intel Xeon)"}, {"method": "PBE", "program": "VASP 6.6.1", "values": {"formation energy": -1.362}, "volume_above_measured_percent": 5.7}, {"method": "PBE", "program": "our DFT code", "values": {"formation energy": -1.359}, "volume_above_measured_percent": 5.8, "vCPU_hours": 0.19, "longest_run": "Our DFT code, PBE single point (28 atoms, 108 k-points): 33 s on 4 vCPUs (Intel Xeon)"}, {"method": "PBEsol", "program": "our DFT code", "values": {"formation energy": -1.412}, "volume_above_measured_percent": 1.0, "vCPU_hours": 0.15, "longest_run": "Our DFT code, PBEsol single point (28 atoms, 24 k-points, spin-polarised): 39 s on 4 vCPUs (Intel Xeon)"}, {"method": "PBEsol", "program": "VASP 6.6.1", "values": {"formation energy": -1.422}, "volume_above_measured_percent": 0.9}, {"method": "revPBE", "program": "our DFT code", "values": {"formation energy": -1.247}, "volume_above_measured_percent": 8.8, "vCPU_hours": 0.21, "longest_run": "Our DFT code, revPBE single point (28 atoms, 108 k-points): 37 s on 4 vCPUs (Intel Xeon)"}, {"method": "RPBE", "program": "our DFT code", "values": {"formation energy": -1.246}, "volume_above_measured_percent": 9.9, "vCPU_hours": 0.17, "longest_run": "Our DFT code, RPBE single point (28 atoms, 108 k-points): 35 s on 4 vCPUs (Intel Xeon)"}], "GGAs with dispersion forces": [{"method": "BEEF-vdW", "program": "VASP 6.6.1", "values": {"formation energy": -1.394}, "volume_above_measured_percent": 7.4}, {"method": "optB86b-vdW", "program": "VASP 6.6.1", "values": {"formation energy": -1.491}, "volume_above_measured_percent": 2.6}, {"method": "optB88-vdW", "program": "VASP 6.6.1", "values": {"formation energy": -1.533}, "volume_above_measured_percent": 3.7}, {"method": "PBE+D3", "program": "our DFT code", "values": {"formation energy": -1.399}, "volume_above_measured_percent": 3.3, "vCPU_hours": 0.17, "longest_run": "Our DFT code, PBE+D3 single point (28 atoms, 24 k-points, spin-polarised): 32 s on 4 vCPUs (Intel Xeon)"}, {"method": "rev-vdW-DF2", "program": "VASP 6.6.1", "values": {"formation energy": -1.474}, "volume_above_measured_percent": 3.0}, {"method": "revPBE+D3", "program": "our DFT code", "values": {"formation energy": -1.326}, "volume_above_measured_percent": 3.7, "vCPU_hours": 0.18, "longest_run": "Our DFT code, revPBE+D3 single point (28 atoms, 24 k-points, spin-polarised): 37 s on 4 vCPUs (Intel Xeon)"}, {"method": "rVV10", "program": "VASP 6.6.1", "values": {"formation energy": -1.488}, "volume_above_measured_percent": 5.9}, {"method": "vdW-DF-cx", "program": "VASP 6.6.1", "values": {"formation energy": -1.447}, "volume_above_measured_percent": 1.4}, {"method": "vdW-DF2", "program": "VASP 6.6.1", "values": {"formation energy": -1.501}, "volume_above_measured_percent": 11.3}, {"method": "vdW-DF3-opt2", "program": "VASP 6.6.1", "values": {"formation energy": -1.5}, "volume_above_measured_percent": 2.4}], "meta-GGAs": [{"method": "LAK", "program": "VASP 6.6.1", "values": {"formation energy": -1.666}, "volume_above_measured_percent": 5.0}, {"method": "MS2", "program": "VASP 6.6.1", "values": {"formation energy": -1.423}, "volume_above_measured_percent": 1.4}, {"method": "revTPSS", "program": "VASP 6.6.1", "notes": ["In our tests this functional took one or more elements, which it isn't run on, to energies that seem too low by over 0.1 eV per atom. A compound could do the same."], "values": {"formation energy": -1.37}, "volume_above_measured_percent": 3.1}, {"method": "r²SCAN", "program": "our DFT code", "values": {"formation energy": -1.568, "cohesive energy": 4.05}, "volume_above_measured_percent": 1.5, "vCPU_hours": 0.17, "longest_run": "Our DFT code, r²SCAN single point (28 atoms, 24 k-points, spin-polarised): 21 s on 4 vCPUs (AMD EPYC)"}, {"method": "r²SCAN", "program": "VASP 6.6.1", "values": {"formation energy": -1.559, "cohesive energy": 4.02}, "volume_above_measured_percent": 1.7}, {"method": "r²SCAN", "program": "ABINIT 10.8.3", "notes": ["With this program's PAW files, the formation energies of some oxides, nitrides and fluorides lay 0.04 to 0.07 eV per atom from another program's in tests."], "values": {"formation energy": -1.542}, "volume_above_measured_percent": 1.8}, {"method": "r²SCAN+D3", "program": "our DFT code", "values": {"formation energy": -1.59}, "volume_above_measured_percent": 0.5, "vCPU_hours": 0.25, "longest_run": "Our DFT code, r²SCAN+D3 single point (28 atoms, 24 k-points, spin-polarised): 42 s on 4 vCPUs (Intel Xeon)"}, {"method": "r²SCAN+D4", "program": "our DFT code", "values": {"formation energy": -1.606}, "volume_above_measured_percent": 0.6, "vCPU_hours": 0.25, "longest_run": "Our DFT code, r²SCAN+D4 single point (28 atoms, 24 k-points, spin-polarised): 40 s on 4 vCPUs (Intel Xeon)"}, {"method": "r²SCAN+rVV10", "program": "our DFT code", "values": {"formation energy": -1.609, "cohesive energy": 4.2}, "volume_above_measured_percent": 0.3, "vCPU_hours": 0.14, "longest_run": "Our DFT code, r²SCAN+rVV10 single point with band energies (28 atoms, 24 k-points, bands at 54 k-points): 22 s on 4 vCPUs (AMD EPYC 9R45)"}, {"method": "SCAN", "program": "VASP 6.6.1", "values": {"formation energy": -1.543}, "volume_above_measured_percent": 1.2}], "hybrid functionals": [{"method": "B3LYP", "program": "our DFT code", "values": {"formation energy": -1.488}, "volume_above_measured_percent": 5.2, "vCPU_hours": 0.95, "longest_run": "Our DFT code, B3LYP relaxation (28 atoms, 18 k-points, 6 steps): 71 s on 16 vCPUs (AMD EPYC)"}, {"method": "HSE06", "program": "our DFT code", "values": {"formation energy": -1.423}, "volume_above_measured_percent": 2.0, "vCPU_hours": 0.63, "longest_run": "Our DFT code, HSE06 relaxation (28 atoms, 18 k-points, 5 steps): 54 s on 16 vCPUs (AMD EPYC)"}, {"method": "HSE06", "program": "VASP 6.6.1", "values": {"formation energy": -1.43}, "volume_above_measured_percent": 2.0}, {"method": "HSE06+D3", "program": "our DFT code", "values": {"formation energy": -1.448}, "volume_above_measured_percent": -0.5, "vCPU_hours": 1.4, "longest_run": "Our DFT code, HSE06+D3 relaxation (28 atoms, 18 k-points, 5 steps): 2.6 min on 16 vCPUs (AMD EPYC)"}, {"method": "HSEsol", "program": "our DFT code", "values": {"formation energy": -1.471}, "volume_above_measured_percent": -1.2, "vCPU_hours": 2.3, "longest_run": "Our DFT code, HSEsol single point with band energies (28 atoms, 30 k-points, bands at 2 k-points): 4.1 min on 16 vCPUs (Intel Xeon)"}, {"method": "PBE0", "program": "our DFT code", "values": {"formation energy": -1.434}, "volume_above_measured_percent": 1.8, "vCPU_hours": 1.5, "longest_run": "Our DFT code, PBE0 relaxation (28 atoms, 18 k-points, 4 steps): 3.2 min on 16 vCPUs (AMD EPYC)"}, {"method": "r²SCAN0", "program": "our DFT code", "values": {"formation energy": -1.582}, "volume_above_measured_percent": -0.4, "vCPU_hours": 1.5, "longest_run": "Our DFT code, r²SCAN0 relaxation (28 atoms, 18 k-points, 5 steps): 2.5 min on 16 vCPUs (Intel Xeon)"}, {"method": "r²SCANh", "program": "our DFT code", "values": {"formation energy": -1.574}, "volume_above_measured_percent": 0.8, "vCPU_hours": 0.84, "longest_run": "Our DFT code, r²SCANh relaxation (28 atoms, 18 k-points, 4 steps): 86 s on 16 vCPUs (Intel Xeon)"}]}, "without_a_value": [{"methods": ["AM05 in VASP"], "why": "It ran, and gave no value of this that we count. Its report says: Elemental O couldn't be calculated in AM05, so there is no formation energy."}, {"methods": ["r²SCAN-L in VASP"], "why": "Our set-up doesn't run it."}, {"methods": ["OFR2 in VASP"], "why": "Our set-up doesn't run it."}]}